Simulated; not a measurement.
{"title": "HF replacing SH on (*O)₃Si(SH), on α-cristobalite SiO₂(101) with 4.9 single silanols per nm²", "sort": "exchange of an end group", "process": "chemical etching, by neutral molecules or atoms in a vacuum, with no ions, light or solvent", "equation": "(*O)₃Si(SH) + HF(g) → (*O)₃SiF + H₂S(g)", "notation": "A star marks an atom that is bound to the rest of the solid, a dot a dangling bond, and (g) one molecule or atom in the gas.", "surface": "α-cristobalite SiO₂(101) with 4.9 single silanols per nm². On the reacting Si atom, SH took the place of OH.", "molecules": ["HF, hydrogen fluoride"], "series": [{"series": "A molecule breaks one of a surface atom's bonds (the proton's relay: none; the surface: α-cristobalite SiO₂(101) with 4.9 single silanols per nm²; the site: 1; the bond: to SH; the atom's end groups: (SH); the atom's bonds to the solid: 3)", "what_changes": "the etchant", "here": "HF"}, {"series": "A molecule breaks one of a surface atom's bonds (the etchant: HF; the surface: α-cristobalite SiO₂(101) with 4.9 single silanols per nm²; the site: 1; the bond: to SH; the atom's end groups: (SH); the atom's bonds to the solid: 3)", "what_changes": "the proton's relay", "here": "none"}, {"series": "A molecule breaks one of a surface atom's bonds (the etchant: HF; the proton's relay: none; the surface: α-cristobalite SiO₂(101) with 4.9 single silanols per nm²; the site: 1; the atom's bonds to the solid: 3; the kind of bond: an end group's)", "what_changes": "the atom's end groups", "here": "(SH), bond to SH"}, {"series": "A molecule breaks one of a surface atom's bonds (the etchant: HF; the proton's relay: none; the atom's end groups: (SH); the atom's bonds to the solid: 3; the kind of bond: an end group's)", "what_changes": "the surface and its site", "here": "α-cristobalite SiO₂(101) with 4.9 single silanols per nm²; site 1; (*O)₃Si(SH); bond to SH"}], "method": {"slab": "The slab was cut from the bulk crystal, with two sheets of tetrahedra. Its lowest layers are held at the bulk's places, and their cut bonds are capped with H. Its top was annealed with the learned potential PET-MAD-S 1.6, and r²SCAN+rVV10 then chose among several forms. For this record DFT relaxed all but the 40 held atoms of the slab's 112 (Si₃₂H₁₆SO₆₃), in a periodic cell of 12.86 by 12.86 Å at 99° (1.63 nm²) that is 25 Å high. The cell's sides and the held atoms' places were set beforehand, with our DFT code, another plane-wave PAW code.", "dft": "Plane-wave PAW DFT in VASP 6.6.1, with a cutoff of 500 eV, the Γ point alone, Gaussian smearing of 0.01 eV and a dipole correction. Each gas is one molecule in a box, at the same cutoff. The PAW datasets are VASP's F_GW_new, H_GW, O_GW_new, S_h and Si, whose projectors are applied in real space on slabs. Structures were converged on r²SCAN+rVV10's own forces, to 0.03 eV/Å unless a doubt says otherwise, by our optimiser, in which a learned potential only chooses the next point. Each energy is then a single point from a fresh start, with its total moment held at a whole number. Where a closed shell on a slab had orbitals that polarise easily, or a narrow gap, a start with opposed moments was tried too, and a triplet if that won, if the gap was narrow or, in r²SCAN+rVV10, if one atom had filled and empty levels close together. A molecule with a small gap was tried at other total moments. Other methods began from r²SCAN+rVV10's moments, and on a slab kept an open shell's total. The lowest state is given, and that search can miss a lower one. The values in HSE06-D3(BJ), rev-vdW-DF2 and RPBE are such single points on r²SCAN+rVV10's structures, and not those methods' own minima or saddles. RPBE has no dispersion term, so can put a state that dispersion binds, as it does a large adsorbed molecule, far too high. Short launches in RPBE start each run, seed its spins, and print the charges of r²SCAN+rVV10's orbitals, which they then hold still. Their energies and forces, of which VASP can warn, aren't used. HSE06's exact exchange is on VASP's coarser grid (PRECFOCK = Fast), which by an estimate puts about 1% of such cases off by 0.02 to 0.05 eV, or over 10% of a small value.", "search": "Paths were searched with the potential PET-MAD (PET-MAD-S 1.6, learned from r²SCAN without spin), with D3(BJ) added. From 1 choice of reacting atoms it relaxed 190 poses with the bonds half made, tried to climb from 19 of them to saddles, and drove the bonds from 16 other starts, and found 35 paths, repeats included. 5 of the lowest paths were then tried in DFT. The record gives one that runs downhill from the gas if there is one, and otherwise the lowest, preferring those without side reactions. Each saddle has a negative curvature in DFT, and was followed down on both sides. A lower path, or another reaction altogether, may exist. Any barrier between the gas and the path's start wasn't searched for in DFT. Beside those counts, a second search from 31 new starts, with another learned potential, offered DFT two further paths. The path that is given came from it. The lowest product was also sought by a second search, from new starts. Adsorbed forms were then sought again, by 266 relaxations on PET-MAD, this time also keeping those in which a proton passes to a base. DFT relaxed 1 of the new forms, which gave the adsorbed complex. That further search for adsorbed forms also began on O atoms within 5.8 Å of the reacting atom, as it did in only a few like steps.", "clusters": "A value “on a cluster” is the slab's in HSE06-D3(BJ), plus the named method's less HSE06-D3(BJ)'s on H5FO3SSi, which is cut from each structure around the reacting atoms, with H on its 3 cut bonds. A gas is its own cluster. Those runs are PySCF's, all-electron and scalar-relativistic (X2C), with density fitting and no counterpoise correction. The functionals are in x2c-TZVPPall with added diffuse functions, and the VV10 and rVV10 terms are evaluated on densities that were converged without them. CCSD(T) is on restricted Hartree–Fock orbitals in x2c-TZVPPall, with a frozen core, and without the empty natural orbitals that MP2 and HSE06 hardly fill. MP2 adds those orbitals and the step to x2c-QZVPPall with diffuse functions, without extrapolating. Whatever the cluster leaves out, such as most of a molecule's binding by dispersion, stays the hybrid's. As a test of the cut, the change from r²SCAN+rVV10 to HSE06-D3(BJ) in the reaction energy differs by 0.03 eV between cluster and slab, or 4% of that value. In six steps of deposition, ωB97M-V's values on a cluster lay a mean 0.07 eV (6%) from its values on the whole slab in our DFT code, mostly binding more, and 0.19 eV (25%) for one adsorption.", "zero_point_terms": "They are harmonic, from the vibrations of 8 atoms at and around the reacting bonds, with all the others held. DFT's are from central differences of 0.03 Å, which soften the turning of an X–H, so that a free H₂'s or HF's reads up to about 200i cm⁻¹. "}, "known_errors": ["Where 17 saddles from the same search were set against experiments, mostly for small molecules on silicon and metals, r²SCAN+rVV10's energy from the gas was off by 0.38 eV on average (70% of their mean size), and too low in 16. Against seven measured activation energies of eliminations from silanes, halodisilanes and germanes in the gas, r²SCAN+rVV10 with zero-point terms was off by 0.18 eV on average (8%), and missed our mark on the changes between like reactions (0.28 eV off, or about 100% of their mean size). On those molecules ωB97M-V (7%) and CCSD(T) (5%) met our marks. The highest step of one atom's removal didn't predict the measured activation energies of eight whole etches of Si and SiO₂, and missed our mark. Three of those, all by halogens or their atoms, had a stage for which no path to a stable product was found, and the other five were off by 0.8 eV on average (about 80%). These checks, and any counts of repeated searches, are from calculations in our DFT code, another code. The quickest 26 of 28 steps that were searched afresh in both codes had the same sort of outcome, though in one a search found only a part of the path. Their r²SCAN+rVV10 barriers and other energies differed by a mean 0.018 eV (under 2%), and by at most 0.05 eV but for two reaction energies (0.13 and 0.28 eV), whose searches probably found different products. The other 2 weren't compared.", "In a random 44 steps with a whole barrier, a harder search from another seed moved that by a mean 0.04 eV (3%), and lowered no highest saddle by over 0.05 eV, but in two it found only a barrier 0.3 or 0.5 eV (5 or 48%) higher. Of eight with a partial or stray path, it lowered one by 1.05 eV (75% of those barriers' mean). Of 11 with no barrier, it gave a saddle in one. ", "Energies are electronic ones, extrapolated to no smearing, with no zero-point, thermal or entropy terms and no spin–orbit coupling. They hold for this slab and coverage, and the slab's size wasn't varied for this case.", "A lower adsorbed form may still lie nearby. "], "reacting_bonds": {"mechanism_searched": "The reacting Si atom gains F, and the S atom from which it parts gains H.", "site_and_mechanism": "directly", "bonds_to_form": ["Si81–F113", "S111–H114"], "bonds_to_break": ["F113–H114", "Si81–S111"]}, "outcome": "One saddle was found on the path.", "values": [{"quantity": "barrier", "definition": "The energy of the saddle less that of the adsorbed complex. The path itself starts 0.22 eV above the latter, and no barrier between those two was calculated.", "eV": {"r²SCAN+rVV10": 1.66, "CCSD(T) on a cluster": null, "HSE06-D3(BJ)": 1.79, "rev-vdW-DF2": 1.57, "RPBE": 1.63, "ωB97M-V on a cluster": null}, "agreement": "The slab's 3 methods with dispersion span 0.22 eV, or 13% of r²SCAN+rVV10's value.", "zero_point_term_to_add_eV": {"r²SCAN+rVV10": -0.12}}, {"quantity": "saddle's energy from the gas", "definition": "The energy of the saddle less that of the reactants apart. It's negative where the saddle lies below the gas's level.", "eV": {"r²SCAN+rVV10": 0.89, "CCSD(T) on a cluster": 1.26, "HSE06-D3(BJ)": 1.07, "rev-vdW-DF2": 0.87, "RPBE": 1.19, "ωB97M-V on a cluster": 1.11}, "agreement": "The slab's 3 methods with dispersion agree on the sign, and span 0.20 eV, or 22% of r²SCAN+rVV10's value. RPBE, without dispersion, has the same sign as r²SCAN+rVV10.", "zero_point_term_to_add_eV": {"r²SCAN+rVV10": -0.03}}, {"quantity": "reverse barrier", "definition": "The energy of the saddle less that of the path's end.", "eV": {"r²SCAN+rVV10": 1.9, "CCSD(T) on a cluster": 2.29, "HSE06-D3(BJ)": 1.96, "rev-vdW-DF2": 1.74, "RPBE": 2.05, "ωB97M-V on a cluster": 2.09}, "agreement": "The slab's 3 methods with dispersion span 0.22 eV, or 12% of r²SCAN+rVV10's value.", "zero_point_term_to_add_eV": {"r²SCAN+rVV10": -0.05}}, {"quantity": "adsorption energy", "definition": "The energy of the adsorbed complex less that of the reactants apart. It's negative where the gas binds, before it reacts. Only places near the reacting sites were searched.", "eV": {"r²SCAN+rVV10": -0.77, "CCSD(T) on a cluster": null, "HSE06-D3(BJ)": -0.72, "rev-vdW-DF2": -0.7, "RPBE": -0.45, "ωB97M-V on a cluster": null}, "agreement": "The slab's 3 methods with dispersion agree on the sign, and span 0.07 eV, or 9% of r²SCAN+rVV10's value. RPBE, without dispersion, has the same sign as r²SCAN+rVV10.", "zero_point_term_to_add_eV": {"r²SCAN+rVV10": 0.09}}, {"quantity": "reaction energy", "definition": "The energy of the products apart less that of the reactants apart. It's negative where the step releases energy. The surface after was relaxed from this path's end, and may not be in its lowest form.", "eV": {"r²SCAN+rVV10": -0.74, "CCSD(T) on a cluster": -0.74, "HSE06-D3(BJ)": -0.59, "rev-vdW-DF2": -0.62, "RPBE": -0.87, "ωB97M-V on a cluster": -0.69}, "agreement": "The slab's 3 methods with dispersion agree on the sign, and span 0.15 eV, or 20% of r²SCAN+rVV10's value. RPBE, without dispersion, has the same sign as r²SCAN+rVV10.", "zero_point_term_to_add_eV": {"r²SCAN+rVV10": -0.03}}, {"quantity": "reaction energy to the lowest product found", "definition": "The same equation's energy, to the lowest product of a separate search over sites and conformers, which a learned potential proposed and DFT relaxed. No path to that product was calculated. This case's series take this value. Its route or site: directly. In it Si81 is bonded to F113, O85, O57 and O78; F113 is bonded to Si81.", "eV": {"r²SCAN+rVV10": -0.84, "HSE06-D3(BJ)": -0.68, "rev-vdW-DF2": -0.72, "RPBE": -0.95}, "agreement": "The slab's 3 methods with dispersion agree on the sign, and span 0.16 eV, or 19% of r²SCAN+rVV10's value. RPBE, without dispersion, has the same sign as r²SCAN+rVV10."}, {"quantity": "reaction energy before anything leaves", "definition": "The energy of the path's end less that of the reactants apart.", "eV": {"r²SCAN+rVV10": -1.01, "CCSD(T) on a cluster": -1.03, "HSE06-D3(BJ)": -0.89, "rev-vdW-DF2": -0.87, "RPBE": -0.86, "ωB97M-V on a cluster": -0.99}, "agreement": "The slab's 3 methods with dispersion agree on the sign, and span 0.14 eV, or 14% of r²SCAN+rVV10's value. RPBE, without dispersion, has the same sign as r²SCAN+rVV10.", "zero_point_term_to_add_eV": {"r²SCAN+rVV10": 0.02}}, {"quantity": "desorption energy of what leaves", "definition": "The energy of the products apart less that of the path's end. It includes the surface's relaxation afterwards, and no barrier to it was searched for.", "eV": {"r²SCAN+rVV10": 0.26, "CCSD(T) on a cluster": 0.29, "HSE06-D3(BJ)": 0.3, "rev-vdW-DF2": 0.25, "RPBE": -0.02, "ωB97M-V on a cluster": 0.29}, "agreement": "The slab's 3 methods with dispersion agree on the sign, and span 0.05 eV, or 19% of r²SCAN+rVV10's value.", "zero_point_term_to_add_eV": {"r²SCAN+rVV10": -0.05}}], "rate_constants": {"about": "log₁₀ of rates in s⁻¹ over one saddle at one site, by harmonic transition-state theory. Each takes its method's energies, and r²SCAN+rVV10's quantum vibrations of the atoms that the zero-point terms cover, with those under 50 cm⁻¹ raised to that. The spread is that of the methods with dispersion. It isn't the whole error, since tunnelling, other paths, anharmonic motion and the other atoms' entropy are left out. None is given where a barrier is too low for the theory, or from a molecule that the method binds by under 3kT. They haven't been checked against measurements, and aren't rates of growth or etching.", "tables": [{"of": "From the gas over the saddle. It's for a free site and an ideal gas at 1 Torr, and holds while adsorbed molecules mostly desorb again. None is given where they would mostly fill the site.", "rates": [{"celsius": 250, "log10_per_second": {"r²SCAN+rVV10": -5.4, "CCSD(T) on a cluster": -8.9, "HSE06-D3(BJ)": -7.1, "rev-vdW-DF2": -5.2, "RPBE": -8.3, "ωB97M-V on a cluster": -7.5}, "spread_in_decades": 3.7}, {"celsius": 600, "log10_per_second": {"r²SCAN+rVV10": -2.0, "CCSD(T) on a cluster": -4.2, "HSE06-D3(BJ)": -3.1, "rev-vdW-DF2": -1.9, "RPBE": -3.8, "ωB97M-V on a cluster": -3.3}, "spread_in_decades": 2.3}]}, {"of": "From the adsorbed complex over the saddle. The molecule can desorb instead, so this doesn't rank gases by how readily they react.", "rates": [{"celsius": 25, "log10_per_second": {"r²SCAN+rVV10": -13.4, "HSE06-D3(BJ)": -15.6, "rev-vdW-DF2": -11.9, "RPBE": -12.9}, "spread_in_decades": 3.7}, {"celsius": 250, "log10_per_second": {"r²SCAN+rVV10": -2.0, "HSE06-D3(BJ)": -3.2, "rev-vdW-DF2": -1.1, "RPBE": -1.7}, "spread_in_decades": 2.1}, {"celsius": 600, "log10_per_second": {"r²SCAN+rVV10": 4.1, "HSE06-D3(BJ)": 3.4, "rev-vdW-DF2": 4.6, "RPBE": 4.3}, "spread_in_decades": 1.2}]}, {"of": "Backwards from the path's end over the saddle. The molecule can desorb instead, so this doesn't rank gases by how readily they react.", "rates": [{"celsius": 25, "log10_per_second": {"r²SCAN+rVV10": -19.7, "CCSD(T) on a cluster": -26.3, "HSE06-D3(BJ)": -20.8, "rev-vdW-DF2": -17.1, "RPBE": null, "ωB97M-V on a cluster": -23.0}, "spread_in_decades": 9.2}, {"celsius": 250, "log10_per_second": {"r²SCAN+rVV10": -6.4, "CCSD(T) on a cluster": -10.2, "HSE06-D3(BJ)": -7.1, "rev-vdW-DF2": -4.9, "RPBE": null, "ωB97M-V on a cluster": -8.3}, "spread_in_decades": 5.3}, {"celsius": 600, "log10_per_second": {"r²SCAN+rVV10": null, "CCSD(T) on a cluster": -1.6, "HSE06-D3(BJ)": 0.3, "rev-vdW-DF2": null, "RPBE": null, "ωB97M-V on a cluster": -0.5}}]}]}, "notes": ["CCSD(T) on a cluster gave no energy for the adsorbed complex. That calculation wasn't run.", "ωB97M-V on a cluster gave no energy for the adsorbed complex. That calculation wasn't run."], "states": {"about": "All of these are r²SCAN+rVV10's, unless a key names another method. An atom's number is its place in the cell, and a bonded neighbour is any atom within about 1.3 times the sum of the covalent radii, which at a saddle can be a mere contact. Energies count from the surface before the step, with any arriving gas far away. An imaginary wavenumber is from DFT's curvature along a direction that the optimiser's model gave, so its size is roughly a lower limit. Stiff vibrations are the harmonic ones above 1300 cm⁻¹, of the atoms around the reacting bonds alone. A slab's gap and edges are those of the whole thin slab at its k-points, surface states and underside included, so they aren't the material's own. Where a molecule has no bound empty level, its LUMO is a state of its box. The dipole is the whole cell's, and is positive where its positive end is on top. Bader's charges are from VASP's smooth valence density, in basins that critic2 found, and in tests lay up to 0.23 e from those of our DFT code (about 6% of Si's, and 10% of H's). ", "in_order": [{"state": "the surface before the step", "is": "a minimum", "lengths_Å": {"Si81–S111": 2.13}, "stiff_vibrations_per_cm": [2562], "bonded_neighbours_Å": {"Si81": "O85 1.62, O57 1.62, O78 1.62, S111 2.13", "S111": "H112 1.35, Si81 2.13"}, "bader_charges_e": {"Si81": 3.12, "S111": -0.7}, "gap_eV": {"r²SCAN+rVV10": 5.68, "HSE06-D3(BJ)": 6.45}, "band_edges_from_the_vacuum_eV": {"r²SCAN+rVV10": {"highest_filled": -7.3, "lowest_empty": -1.63}, "HSE06-D3(BJ)": {"highest_filled": -7.9, "lowest_empty": -1.45}}, "dipole_e_Å": -0.17}, {"state": "the arriving gas", "is": "a molecule of HF", "lengths_Å": {"F113–H114": 0.92}, "stiff_vibrations_per_cm": [4055], "bonded_neighbours_Å": {"F113": "H114 0.92", "H114": "F113 0.92"}, "bader_charges_e": {"F113": -0.77, "H114": 0.77}, "homo_lumo_gap_eV": {"r²SCAN+rVV10": 9.72, "HSE06-D3(BJ)": 10.73}}, {"state": "the adsorbed complex", "is": "a minimum off the path, the lowest that was found with the gas whole, which may lie at another site", "energy_eV": -0.77, "lengths_Å": {"F113–H114": 0.98, "H114–O98": 1.52, "F113–H108": 1.78}, "stiff_vibrations_per_cm": [2563, 2919], "bonded_neighbours_Å": {"O98": "H102 0.98, Si74 1.65", "H108": "O105 0.97", "F113": "H114 0.98", "H114": "F113 0.98"}, "bader_charges_e": {"O98": -1.48, "H108": 0.71, "F113": -0.82, "H114": 0.78, "sum over the atoms from the gas": -0.04}, "gap_eV": {"r²SCAN+rVV10": 5.8, "HSE06-D3(BJ)": 6.58}, "dipole_e_Å": -0.22}, {"state": "the path's start", "is": "a minimum", "energy_eV": -0.55, "lengths_Å": {"Si81–F113": 3.88, "S111–H114": 2.07, "F113–H114": 0.96, "Si81–S111": 2.13}, "stiff_vibrations_per_cm": [2636, 3200], "bonded_neighbours_Å": {"Si81": "O85 1.61, O78 1.62, O57 1.62, S111 2.13", "S111": "H112 1.35, Si81 2.13", "F113": "H114 0.96", "H114": "F113 0.96"}, "bader_charges_e": {"Si81": 3.13, "S111": -0.65, "F113": -0.79, "H114": 0.72, "sum over the atoms from the gas": -0.07}, "gap_eV": {"r²SCAN+rVV10": 6.04, "HSE06-D3(BJ)": 6.83}, "dipole_e_Å": -0.22}, {"state": "the saddle", "is": "a saddle", "energy_eV": 0.89, "lengths_Å": {"Si81–F113": 1.94, "S111–H114": 1.5, "F113–H114": 1.3, "Si81–S111": 2.31}, "angles_deg": {"H114–F113–Si81": 85, "S111–Si81–F113": 74, "F113–H114–S111": 133, "Si81–S111–H114": 68}, "imaginary_wavenumber_per_cm": 685, "stiff_vibrations_per_cm": [1614, 2613], "bonded_neighbours_Å": {"Si81": "O85 1.62, O78 1.62, O57 1.68, F113 1.94, S111 2.31", "S111": "H112 1.35, H114 1.50, Si81 2.31", "F113": "Si81 1.94", "H114": "S111 1.50"}, "bader_charges_e": {"Si81": 3.15, "S111": -0.4, "F113": -0.79, "H114": 0.41}, "gap_eV": {"r²SCAN+rVV10": 6.25, "HSE06-D3(BJ)": 7.19}, "dipole_e_Å": 0.13}, {"state": "the path's end", "is": "a minimum", "energy_eV": -1.01, "lengths_Å": {"Si81–F113": 1.57, "S111–H114": 1.34, "F113–H114": 3.91, "Si81–S111": 5.85}, "stiff_vibrations_per_cm": [2656, 2674], "bonded_neighbours_Å": {"Si81": "F113 1.57, O85 1.61, O57 1.61, O78 1.61", "S111": "H114 1.34, H112 1.34", "F113": "Si81 1.57", "H114": "S111 1.34"}, "bader_charges_e": {"Si81": 3.26, "S111": 0.04, "F113": -0.84, "H114": -0.03}, "gap_eV": {"r²SCAN+rVV10": 4.26, "HSE06-D3(BJ)": 4.98}, "dipole_e_Å": -0.25}, {"state": "the surface after the step", "is": "a minimum", "lengths_Å": {"Si81–F113": 1.57}, "bonded_neighbours_Å": {"Si81": "F113 1.57, O85 1.61, O57 1.61, O78 1.61", "F113": "Si81 1.57"}, "bader_charges_e": {"Si81": 3.26, "F113": -0.84}, "gap_eV": {"r²SCAN+rVV10": 6.59, "HSE06-D3(BJ)": 7.64}, "band_edges_from_the_vacuum_eV": {"r²SCAN+rVV10": {"highest_filled": -8.16, "lowest_empty": -1.57}, "HSE06-D3(BJ)": {"highest_filled": -9.11, "lowest_empty": -1.47}}, "dipole_e_Å": -0.07}, {"state": "the leaving gas", "is": "a molecule of H₂S", "lengths_Å": {"S111–H114": 1.34}, "stiff_vibrations_per_cm": [2696, 2710], "bonded_neighbours_Å": {"S111": "H112 1.34, H114 1.34", "H114": "S111 1.34"}, "bader_charges_e": {"S111": 0.1, "H114": -0.05}, "homo_lumo_gap_eV": {"r²SCAN+rVV10": 6.16, "HSE06-D3(BJ)": 6.46}}]}, "structures": {"about": "Positions in Å of the reacting groups and the atoms that hold them, with the vacuum along +z. The minima and saddles are r²SCAN+rVV10's. The slab is periodic in its plane, so two bonded atoms may be printed a cell apart.", "the path's start": "O57 5.26 11.15 11.67; O78 3.72 13.11 12.42; Si81 5.08 12.32 12.77; O85 6.33 13.33 12.83; S111 4.95 11.51 14.74; H112 4.10 10.53 14.39; F113 2.66 13.27 15.65; H114 3.39 12.73 15.34", "the saddle": "O57 5.29 11.23 11.76; O78 3.66 13.03 12.41; Si81 5.06 12.40 12.94; O85 6.42 13.27 12.85; S111 5.00 10.89 14.69; H112 3.71 10.56 14.43; F113 4.66 13.43 14.54; H114 4.68 12.28 15.14", "the path's end": "O57 5.27 11.16 11.65; O78 3.71 13.12 12.42; Si81 5.07 12.32 12.76; O85 6.32 13.34 12.83; S111 2.26 8.30 15.93; H112 3.42 8.27 15.27; F113 4.92 11.68 14.19; H114 1.93 9.49 15.42"}, "run_times": ["relaxations with the learned potential PET-MAD and D3(BJ) (112 atoms): 74 s on 8 vCPUs (Intel Xeon).", "search for the step's paths with the learned potential PET-MAD and D3(BJ) (114 atoms): 3,195 s on 16 vCPUs (AMD EPYC).", "starts for a second search with the learned potential PET-MAD and D3(BJ) (114 atoms): 394 s on 8 vCPUs (AMD EPYC).", "searches for saddles and their ends with a learned potential, and not DFT (114 atoms): 49 s on one shared H100.", "single points on a second search's paths with the learned potential PET-MAD and D3(BJ) (114 atoms): 198 s on 4 vCPUs (AMD EPYC).", "search for the lowest product with the learned potential PET-MAD and D3(BJ) (114 atoms): 381 s on 16 vCPUs (AMD EPYC).", "first guesses at the step's saddles with the learned potential PET-MAD and D3(BJ) (114 atoms): 389 s on 16 vCPUs (AMD EPYC).", "relaxations with a learned potential, and not DFT (111 atoms): 25 s on one shared H100.", "checks of the proposed structures with the learned potential PET-MAD and D3(BJ) (114 atoms): 46 s on 8 vCPUs (AMD EPYC).", "search for adsorbed complexes with the learned potential PET-MAD and D3(BJ), 2 runs (114 atoms): 459 to 625 s each on 16 vCPUs (AMD EPYC).", "single points of a molecule or a capped cluster in HSE06-D3(BJ), ωB97M-V, r²SCAN+rVV10, in a triple-zeta basis, in PySCF, 7 runs (2 to 11 atoms): 8 to 64 s each on 8 vCPUs (AMD EPYC).", "CCSD(T) of a molecule or a capped cluster in a triple-zeta basis, with MP2 in a quadruple-zeta one, in PySCF, 7 runs (2 to 11 atoms): 7 to 132 s each on 8 vCPUs (AMD EPYC)."]}